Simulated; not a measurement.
{"formula": "EuCuOSe", "space_group": "P4/nmm", "property": "orbital make-up of the electronic states", "method": {"name": "r²SCAN, with Löwdin's projections of the states", "program": "our DFT code", "known_error": "In our tests on 61 crystals, our DFT code and VASP agreed within 0.05 eV on a centre and 1 point on a share nine times in ten, but another choice of orbitals often changes a share by 10 to 60% of itself, and typically moves a centre by 0.1 eV, or by 0.3 for an early metal's d and 0.7 for a metal's p."}, "notes": ["Our DFT code projects the states on free atoms' orbitals, made orthogonal by Löwdin's method, and our own script averages over energy, so counts and shares are approximate.", "A shell's centre is the mean energy of the middle 80% of its filled states, over all its element's atoms, and its marks are the means around their 10% and 90% points. Its count includes its share of the bonds, so a formally empty shell has one too.", "What a shell has below the lowest energy that is counted, as in the 2s bands of N, O and F, is left out, so its count can be short.", "Energies are from the Fermi level, and states are counted down to −12 eV. A shell may have gaps between its marks, so its centre is a mean and needn't be a level. Weight in a distant band can pull a mark far out, and the centre too.", "Densities of states are of both spins, and are converged to about 5%, except beside narrow peaks and in dips. Those at the Fermi level are averaged over about 0.1 eV, so beside a steep edge they take in its tail.", "The rest of the states lies in shells that aren't named, such as most elements' outer s, or in no orbital, as between the atoms. Most metals' empty p shells aren't projected on, so their neighbours' counts and shares take in part of that weight.", "The d shell of Eu is wide enough to take in part of the neighbours' states, so its weight in the filled states and at the Fermi level can be too high.", "These states are calculated without spin–orbit coupling, which would split Eu 4f and Se 4p.", "The remaining notes are on the crystal's structure and ground state.", "r²SCAN can make the volume of a compound of divalent Eu 5% too small. It also binds trivalent Eu too weakly, by about 0.6 eV for each Eu atom beyond its usual error, in our test against measurement.", "r²SCAN can choose the wrong magnetic order in a metal."], "caution": "The crystal's structure or ground state is in some doubt; see the notes after the results.", "structure": {"origin_choice": 2, "cell": {"a": 3.964, "c": 8.943}, "sites": [["Eu", "2c", 0.25, 0.25, 0.3719], ["Cu", "2a", 0.75, 0.25, 0], ["O", "2b", 0.75, 0.25, 0.5], ["Se", "2c", 0.25, 0.25, 0.8338]], "relaxed_in": "r²SCAN", "starting_structure": "a calculated one from the Materials Project"}, "values": {"filled_shells": {"Eu 5d": {"electrons_per_atom": 1.2, "centre_eV": -3.45, "lower_mark_eV": -4.8, "upper_mark_eV": -1.4}, "Eu 4f": {"electrons_per_atom": 6.4, "centre_eV": -1.0, "lower_mark_eV": -1.7, "upper_mark_eV": -0.5}, "Cu 3d": {"electrons_per_atom": 9.7, "centre_eV": -2.2, "lower_mark_eV": -3.8, "upper_mark_eV": -0.8}, "O 2p": {"electrons_per_atom": 4.8, "centre_eV": -3.06, "lower_mark_eV": -4.0, "upper_mark_eV": -1.8}, "Se 4p": {"electrons_per_atom": 4.8, "centre_eV": -3.39, "lower_mark_eV": -5.4, "upper_mark_eV": -0.5}}, "states_at_the_fermi_level_per_eV_per_atom": 0.89, "mean_states_per_eV_per_atom_in_ranges_from_the_fermi_level": {"−1.5 to 0 eV": 1.63, "−0.3 to 0 eV": 0.65, "0 to 0.3 eV": 0.81, "0 to 1.5 eV": 0.16}, "shares_at_the_fermi_level_percent": {"Eu 4f": 61, "Se 4p": 18, "Cu 3d": 13, "O 2p": 5, "Eu 5d": 2, "the rest": 2}, "states_at_the_fermi_level_per_eV_per_atom_of_its_element": {"Eu 5d": 0.067, "Eu 4f": 2.17, "Cu 3d": 0.46, "O 2p": 0.17, "Se 4p": 0.63}}, "ground_state": {"method": "r²SCAN", "program": "our DFT code", "energy_above_hull_meV_per_atom": 0, "magnetic_order": "ferromagnetic", "kind_of_order_is_decided_in_this_method": false}, "notes_on_the_results": {"notes": ["Within 1.5 eV of the Fermi level the density of states, per eV and atom and averaged over about 0.1 eV, is highest (2.82) at −0.75 eV. It stays above half of that from −1.43 to −0.48 eV. Within 1.5 eV of the Fermi level it is lowest (0.000) at +1.25 eV.", "The remaining notes are on the crystal's structure and ground state.", "Its Eu has a moment of about 6 μB, which marks it as trivalent, or nearly so. The real trivalent ion has no moment in its ground state, since its orbital moment, which is left out here, cancels its spin. r²SCAN also puts its one empty majority-spin 4f level at or just above the Fermi level, which closes any real gap or makes it far too narrow.", "The magnetic order is undecided, since the lowest states are too close to rank with confidence.", "r²SCAN puts europium's filled 4f states too high, which often closes a gap, and then makes its magnetic order unreliable. In that functional the crystal's electrons nearly fill whole bands, so the real one may well be a semiconductor."]}, "run_times": {"this_property": ["Our DFT code, r²SCAN single point with density of states (8 atoms, 324 k-points, 2,312-point k-mesh for the density of states, spin-polarised): 34 s on 16 vCPUs (AMD EPYC)."]}}